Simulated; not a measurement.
{"formula": "CaC2", "space_group": "I4/mmm", "property": "relaxed structure and ground state", "method": {"name": "PBE", "program": "VASP 6.6.1", "in_general": "The crystal is relaxed with density functional theory in VASP, a plane-wave PAW code, using PBE, a GGA functional, with spin. DFT starts from a learned potential's guess (PET-MAD or PET-OMat) where that lies near the starting structure, and from the starting structure too where the guess goes far. A few collinear magnetic orders are tried wherever a moment survives, and the relaxation keeps the starting symmetry unless such an order lowers it. All this is at 0 K, for perfectly ordered crystals, without zero-point energy, spin–orbit coupling, a Hubbard U or long-range dispersion forces. VASP gives the energies, forces and stresses, and our own optimiser moves the atoms and the cell, with the stress corrected for the finite cutoff."}, "values": {"volume_Å3_per_atom": 16.09, "density_g_per_cm3": 2.2, "formation_energy_eV_per_atom": 0.013, "band_gap_eV": 1.36, "least_direct_gap_eV": 2.39, "magnetic_order": "none"}, "structure": {"cell": {"a": 3.888, "c": 6.387}, "sites": [["Ca", "2a", 0, 0, 0], ["C", "4e", 0, 0, 0.4013]], "relaxed_in": "PBE", "starting_structure": "a calculated one from the Materials Project", "before_relaxation": {"space_group": "I4/mmm", "cell": {"a": 3.869, "c": 6.404}, "sites": [["Ca", "2a", 0, 0, 0], ["C", "4e", 0, 0, 0.4021]]}}, "notes_on_the_results": {"notes": ["Relaxed CaC₂: space group I4/mmm, 3 atoms in the primitive cell, 16.09 Å³ per atom, 2.20 g/cm³", "Neighbours: Ca has 10 C (2 at 2.56 and 8 at 2.82 Å). C has 1 C at 1.26 Å and 5 Ca (1 at 2.56 and 4 at 2.82 Å). The shortest Ca–Ca distance is 3.89 Å.", "Formation energy: 0.013 eV per atom, from fcc Ca (space group Fm-3m) and graphite (space group P6_3/mmc).", "Magnetism: no moments survive from a start with parallel spins.", "Band gap (PBE): 1.36 eV, indirect, from a point near k = (0, 0, 0.92) to the zone-boundary point k = (0.5, 0.5, 0). The least direct gap is 2.39 eV, at the zone-boundary point k = (0.5, 0.5, 0). Here k is in the reciprocal axes of the conventional cell."]}, "run_times": {"this_calculation": ["VASP, PBE single point, 2 runs (3 atoms): 8 s (5×5×5 k-mesh, spin-polarised, light settings) and 9 s (432 k-points) on 16 vCPUs.", "The learned potential PET-OMat, finite-difference Hessian to precondition DFT's relaxation (3 atoms): 9 s on 4 vCPUs (AMD EPYC).", "VASP, PBE relaxation (3 atoms, 5×5×5 k-mesh, 3 steps): 11 s on 16 vCPUs (Intel Xeon).", "VASP, PBE single point with band energies (3 atoms, 200 k-points, bands at 119 k-points): 15 s on 16 vCPUs (AMD EPYC).", "Together these used 12 vCPU-minutes."]}}